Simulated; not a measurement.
{"formula": "Y2IrGeSi", "space_group": "C2/m", "property": "Mössbauer parameters", "of": {"nucleus": "193Ir"}, "method": {"name": "r²SCAN", "program": "dft", "known_error": "These runs use the DFT code's usual PAW data, as the ground state did."}, "notes": ["The hyperfine field rests on the calculated magnetic order, leaves out its orbital and dipolar parts, which can be as large, and isn't given as a value. It has hardly been tested at this nucleus, and may be several times off.", "Spin–orbit coupling is left out, which can move the gradients at and beside Ir. In our tests it moved some heavy elements' by next to nothing, and Bi's in Bi₂Se₃ by over half.", "The gradients are those of the magnetic state, whose order, uneven filling of the orbitals or slight distortion can give a site a gradient or an asymmetry that the structure's symmetry forbids."], "caution": "The crystal's structure or ground state is in some doubt; see the notes after the results.", "structure": {"cell": {"a": 10.669, "b": 4.21, "c": 10.16, "beta": 118.86}, "sites": [["Y", "4i", 0.0053, 0, 0.1755], ["Y", "4i", 0.1838, 0, 0.6081], ["Ir", "4i", 0.2677, 0, 0.1173], ["Ge", "4i", 0.4856, 0, 0.6266], ["Si", "4i", 0.3552, 0, 0.9343]], "relaxed_in": "r²SCAN", "starting_structure": "a calculated one from the Open Quantum Materials Database"}, "values": {"sites": {"Ir": {"isomer_shift_mm_per_s": -0.03, "quadrupole_splitting_mm_per_s": 2.11, "Vzz_1e21_V_per_m2": 13.4, "asymmetry": 0.34, "Vzz_axis": "at 89° to its shortest bond (to Si)", "contact_hyperfine_field_T": null}}}, "ground_state": {"method": "r²SCAN", "program": "dft", "energy_above_hull_meV_per_atom": 25, "magnetic_order": "ferromagnetic"}, "notes_on_the_results": {"notes": ["The parameters are for atoms at rest. Velocities are for the γ ray of 73 keV. The splitting has the sign of eQVzz, for the ground level's tabulated quadrupole moment Q of +751 mb (Stone, IAEA, INDC(NDS)-0833, 2021).", "At Ir the calculation gives a contact hyperfine field of −2.2 T, counted as positive along the crystal's net spin moment.", "By Löwdin's projections in the DFT code, Ir's d orbitals hold 8.08 electrons, and dxy + dx²−y² − (dxz + dyz)/2 − dz² is +0.05, with z along the axis of Vzz. These counts move charge from anions to cations, so they compare only between sites with like neighbours, and to about 0.03 electron. A positive imbalance makes Vzz more positive, but uneven p orbitals, which aren't counted, often outweigh it.", "The isomer shift is against Ir metal, from the density at the nucleus by a straight line that is fitted to the measured shifts of 7 sites. So few sites make the known error itself unsure, and five of them are complex ions, which we calculated in salts of our own choice.", "The remaining notes are on the crystal's structure and ground state.", "DFT often gives a metal weak moments that the real one lacks, so this one's may not be real."]}, "run_times": {"this_property": ["r²SCAN single point with electric field gradients (10 atoms, 2,160 k-points, spin-polarised): 4.0 min on 16 vCPUs (Intel Xeon).", "r²SCAN single point with electric field gradients on a coarser k-mesh as a check (10 atoms, 900 k-points, spin-polarised): 1.9 min on 16 vCPUs (Intel Xeon).", "r²SCAN single point (10 atoms, 480 k-points, spin-polarised): 40 s on 16 vCPUs (AMD EPYC).", "Together these used 1.7 vCPU-hours."]}}